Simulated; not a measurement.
{"formula": "Cs3Mn2SnBr9", "space_group": "P-3m1", "property": "magnetocrystalline anisotropy and orbital moments", "method": {"name": "r²SCAN with spin–orbit coupling, in the projected form, by second variation", "program": "dft", "known_error": "On insulators with first-row d³ or high-spin d⁵ ions in our tests, it missed the measured anisotropy by up to 0.35 meV per magnetic atom. On eight of those in the DFT code, second variation missed by up to 0.13 meV, which was half of that crystal's measured value, and gave the wrong sign for one with a tiny anisotropy. r²SCAN has no unique form for spins that can tilt. On 60 random magnets with small cells, in the DFT code but with older PAW data and coarser k-meshes, the spin–orbit part in its multicollinear form, which we trust less, differed from the projected form's by a median of 21%, and had the other sign for 6. In the projected form, second variation came within 10% of self-consistent runs for 56 of the 58 of those that had both."}, "notes": ["In the calculated order, spins are opposed in all of the Mn–Mn pairs at 5.39 Å and in none at 7.78 Å. The real crystal's pattern can be another.", "Spin–orbit coupling is added to the collinear state by second variation. In r²SCAN the spin moments within atomic spheres are Mn ±4.46 μB. This calculation leaves out the U, so its moments and gap differ from the ground state's. Without spin–orbit coupling, and on a rough k-mesh, the gap is about 2.4 eV.", "The anisotropy is for 0 K, and includes the dipolar energy. We haven't tested the orbital moments against measurements.", "The remaining notes are on the crystal's structure and ground state.", "In our tests on five chlorides and bromides, the gap in r²SCAN with a U was up to 1.5 eV too narrow.", "r²SCAN+U+rVV10 can choose the wrong magnetic order, or give one to a crystal that really has none."], "caution": "Some of these results are doubtful; see the notes after them.", "structure": {"cell": {"a": 7.775, "c": 9.558}, "sites": [["Cs", "1a", 0, 0, 0], ["Cs", "2d", "1/3", "2/3", 0.3321], ["Mn", "2d", "1/3", "2/3", 0.8442], ["Sn", "1b", 0, 0, 0.5], ["Br", "3e", 0.5, 0, 0], ["Br", "6i", 0.1738, 0.8262, 0.6783]], "relaxed_in": "r²SCAN+U+rVV10 (U = 1.7 eV on Mn)", "starting_structure": "a calculated one from the Alexandria database"}, "values": {"anisotropy_constant_MJ_per_m3": -0.0007, "anisotropy_energy_meV_per_magnetic_atom": -0.0011, "easy_plane_at_right_angles_to": "c", "direction_is_clear_of_the_known_error": false, "orbital_moments_μB": {"spins along c": {"Mn": 0.014}, "spins along a": {"Mn": 0.014}}}, "ground_state": {"method": "r²SCAN+U+rVV10", "program": "dft", "energy_above_hull_meV_per_atom": 20, "magnetic_order": "antiferromagnetic"}, "notes_on_the_results": {"notes": ["The spins come out lying in the plane at right angles to c. Along c they cost 0.0011 meV per magnetic atom more, so K = −0.0007 MJ/m³, to within about 0.0001 from the k-points and their smearing. K is less than semilocal functionals usually miss by in an insulator, so which direction is easier isn't settled.", "In meV per magnetic atom, the energy along a less that along c is made of +0.0062 from spin–orbit coupling in second variation and −0.0073 from the dipolar fields between the atoms (without a sample's shape). Half the change in each element's spin–orbit energy is Cs +0.0000, Mn +0.0029, Sn +0.0013, Br +0.0020. That splits what two elements cause together equally between them, and would add up to the first part if second order were exact.", "Orbital moments are means over a site's atoms, projected on orthogonalised (Löwdin) atomic orbitals, in second variation, and positive where parallel to the atom's spin.", "The dipolar part is summed over the spin density of the run without spin–orbit coupling. It leaves out each atom's field on itself, taking an atom to be all the points that lie nearest to it. With touching spheres as the atoms, it would be −0.0071 meV per magnetic atom, in place of −0.0073.", "In its projected form, r²SCAN sees the spin density only along the direction that is being tested, so a tilt of the spins away from that direction has no exchange field.", "The finest k-mesh has 144 points, with a smearing of 0.05 eV. The directions are compared by their free energies at that smearing. The PAW data and the cutoff, of 528 eV, are the defaults of the DFT code.", "The remaining notes are on the crystal's structure and ground state.", "In rougher runs, whose k-points may differ, another magnetic order lies only 1.5 meV per Mn above the one that is given, and has a gap in r²SCAN+U+rVV10 that is about 0.4 eV narrower."]}, "run_times": {"this_property": ["r²SCAN single point (15 atoms, 18 k-points, spin-polarised): 24 s on 4 vCPUs (Intel Xeon).", "NumPy and SciPy, dipolar sum over the spin density: 23 s on 4 vCPUs (Intel Xeon).", "r²SCAN single point with force-theorem magnetic anisotropy, continued from the converged state, 2 runs (15 atoms, 18 k-points, spin-polarised): 54 s and 2.0 min (144-point k-mesh for the non-self-consistent bands) on 4 vCPUs (Intel Xeon).", "Together these used 15 vCPU-minutes."]}}